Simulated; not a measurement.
{"formula": "Li6FeCl8", "space_group": "I4/mmm", "property": "infrared spectrum", "method": {"name": "r²SCAN+U (U = 2.5 eV on Fe), from the harmonic vibrations at Γ and the Born charges, with those charges from Berry phases, and with the electronic permittivity in HSE06", "program": "dft", "known_error": "In our tests of r²SCAN on 200 measured infrared and Raman lines of 41 crystals, half of the frequencies were within 1.6% and nine in ten within 7%, soft ones worst, but no intensity was compared with a measurement; none of those tests was on a magnet."}, "notes": ["Only a few kinds of bond are examined in naming a mode's motion, so it may also stretch others.", "The magnetic order has less symmetry than the atoms, and the modes are averaged over its domains, so any splitting that it causes is left out.", "The lines are at their harmonic, transverse frequencies. Stability away from Γ wasn't calculated. Intensities are areas, averaged over directions and for a mole of the formula as it's written. A relative one has the largest as 100, and is null where symmetry forbids the line. Brackets give the direction of the field that is absorbed. Only the main shares of the kinetic energy are given.", "The remaining notes are on the crystal's structure and ground state.", "In our tests on five chlorides and bromides, the gap in r²SCAN with a U was up to 1.5 eV too narrow.", "r²SCAN+U can choose the wrong magnetic order, or give one to a crystal that really has none.", "With a U, an order of the d orbitals can distort a crystal far more than it really does."], "caution": "Some of these results are doubtful; see the notes after them.", "structure": {"cell": {"a": 7.243, "c": 10.289}, "sites": [["Li", "4c", 0, 0.5, 0], ["Li", "8f", 0.25, 0.25, 0.25], ["Fe", "2a", 0, 0, 0], ["Cl", "4d", 0, 0.5, 0.25], ["Cl", "4e", 0, 0, 0.2433], ["Cl", "8h", 0.242, 0.242, 0]], "relaxed_in": "r²SCAN+U (U = 2.5 eV on Fe)", "starting_structure": "a calculated one from the Materials Project"}, "values": {"infrared_active_lines": 15, "strongest_line_cm-1": 193, "its_intensity_km_per_mol": 2819, "total_intensity_km_per_mol": 4609, "highest_polar_longitudinal_frequency_cm-1": 374, "lines": [{"frequency_cm-1": 75, "symmetry": "B2g", "relative_intensity": null, "raman_active": true, "kinetic_energy": "Cl 100%", "motion": "stretches Fe–Cl antisymmetrically"}, {"frequency_cm-1": 111, "symmetry": "Eg", "relative_intensity": null, "raman_active": true, "kinetic_energy": "Cl 100%", "motion": "turns FeCl₆ groups"}, {"frequency_cm-1": 112, "symmetry": "Eu (⊥ c)", "relative_intensity": 0, "raman_active": false, "kinetic_energy": "Cl 50%, Fe 40%"}, {"frequency_cm-1": 113, "symmetry": "A2g", "relative_intensity": null, "raman_active": false, "kinetic_energy": "Cl 100%", "motion": "turns FeCl₆ groups"}, {"frequency_cm-1": 114, "symmetry": "A2u (∥ c)", "relative_intensity": 0, "raman_active": false, "kinetic_energy": "Cl 52%, Fe 37%"}, {"frequency_cm-1": 114, "symmetry": "Eg", "relative_intensity": null, "raman_active": true, "kinetic_energy": "Cl 100%"}, {"frequency_cm-1": 115, "symmetry": "B1g", "relative_intensity": null, "raman_active": true, "kinetic_energy": "Cl 100%"}, {"frequency_cm-1": 127, "symmetry": "Eu (⊥ c)", "relative_intensity": 0, "raman_active": false, "kinetic_energy": "Cl 72%, Li 28%", "motion": "bends FeCl₆ groups"}, {"frequency_cm-1": 128, "symmetry": "B1u", "relative_intensity": null, "raman_active": false, "kinetic_energy": "Cl 71%, Li 29%", "motion": "bends FeCl₆ groups"}, {"frequency_cm-1": 158, "symmetry": "A1g", "relative_intensity": null, "raman_active": true, "kinetic_energy": "Cl 100%", "motion": "stretches Fe–Cl antisymmetrically"}, {"frequency_cm-1": 179, "symmetry": "A2u (∥ c)", "relative_intensity": 2, "raman_active": false, "kinetic_energy": "Cl 64%, Li 18%, Fe 18%"}, {"frequency_cm-1": 179, "symmetry": "Eu (⊥ c)", "relative_intensity": 0, "raman_active": false, "kinetic_energy": "Cl 68%, Fe 18%"}, {"frequency_cm-1": 180, "symmetry": "B1u", "relative_intensity": null, "raman_active": false, "kinetic_energy": "Li 76%, Cl 24%"}, {"frequency_cm-1": 183, "symmetry": "A2u (∥ c)", "relative_intensity": 45, "raman_active": false, "kinetic_energy": "Li 72%, Cl 21%"}, {"frequency_cm-1": 183, "symmetry": "Eu (⊥ c)", "relative_intensity": 0, "raman_active": false, "kinetic_energy": "Li 76%, Cl 23%"}, {"frequency_cm-1": 193, "symmetry": "Eu (⊥ c)", "relative_intensity": 100, "raman_active": false, "kinetic_energy": "Li 81%, Cl 18%"}, {"frequency_cm-1": 195, "symmetry": "B2u", "relative_intensity": null, "raman_active": false, "kinetic_energy": "Li 100%"}, {"frequency_cm-1": 202, "symmetry": "A1u", "relative_intensity": null, "raman_active": false, "kinetic_energy": "Li 100%"}, {"frequency_cm-1": 208, "symmetry": "Eg", "relative_intensity": null, "raman_active": true, "kinetic_energy": "Cl 100%", "motion": "bends FeCl₆ groups"}, {"frequency_cm-1": 210, "symmetry": "B1g", "relative_intensity": null, "raman_active": true, "kinetic_energy": "Cl 100%", "motion": "bends FeCl₆ groups"}, {"frequency_cm-1": 211, "symmetry": "B1u", "relative_intensity": null, "raman_active": false, "kinetic_energy": "Li 95%"}, {"frequency_cm-1": 214, "symmetry": "A2u (∥ c)", "relative_intensity": 6, "raman_active": false, "kinetic_energy": "Li 83%"}, {"frequency_cm-1": 215, "symmetry": "Eu (⊥ c)", "relative_intensity": 0, "raman_active": false, "kinetic_energy": "Li 93%"}, {"frequency_cm-1": 218, "symmetry": "A2u (∥ c)", "relative_intensity": 0, "raman_active": false, "kinetic_energy": "Cl 71%, Li 17%"}, {"frequency_cm-1": 222, "symmetry": "Eu (⊥ c)", "relative_intensity": 9, "raman_active": false, "kinetic_energy": "Li 59%, Cl 32%"}, {"frequency_cm-1": 224, "symmetry": "Eu (⊥ c)", "relative_intensity": 0, "raman_active": false, "kinetic_energy": "Cl 52%, Li 41%"}, {"frequency_cm-1": 245, "symmetry": "A1g", "relative_intensity": null, "raman_active": true, "kinetic_energy": "Cl 100%", "motion": "stretches Fe–Cl symmetrically"}, {"frequency_cm-1": 352, "symmetry": "A2u (∥ c)", "relative_intensity": 0, "raman_active": false, "kinetic_energy": "Li 88%"}, {"frequency_cm-1": 354, "symmetry": "Eu (⊥ c)", "relative_intensity": 0, "raman_active": false, "kinetic_energy": "Li 85%"}, {"frequency_cm-1": 399, "symmetry": "B2u", "relative_intensity": null, "raman_active": false, "kinetic_energy": "Li 100%"}]}, "ground_state": {"method": "r²SCAN+U", "program": "dft", "energy_above_hull_meV_per_atom": 2, "magnetic_order": "antiferromagnetic"}, "notes_on_the_results": {"notes": ["Those differ slightly, which adds to the error of any difference between the runs, and can by itself fail a check.", "The field's k-mesh was a little too coarse. So HSE06's response is corrected by half of the change that PBEsol+U shows from that mesh to a converged one, since HSE06's electronic permittivity changed by about that share in our tests. Uncorrected, the mean electronic permittivity is 2.87. In our tests HSE06's electronic permittivity was 5% below the measured one in MnO, and 7 to 25% below PBEsol+U's in four oxides.", "By symmetry, the optical modes are 2A1g + 2B1g + B2g + 3Eg, seen in Raman spectra alone; 6A2u + 9Eu, seen in infrared spectra alone; and A1u + A2g + 3B1u + 2B2u, seen in neither.", "The Born charges, as means over directions and each element's atoms, are 1.17 for Li, 1.99 for Fe and −1.13 for Cl. A flat surface's strongest phonon polariton, at which the permittivity is −1, lies at 332 cm⁻¹.", "The remaining notes are on the crystal's structure and ground state.", "The crystal's structure is within 0.1 Å of space group Fm-3m.", "The crystal's relaxation began in space group Fm-3m with 15 atoms in the primitive cell, and didn't keep that symmetry.", "The spins lie 7.2 Å or more apart and hardly couple, so they would be paramagnetic at all but the lowest temperatures."]}, "run_times": {"this_property": ["r²SCAN+U finite-difference Γ-point phonons with their ground state (30 atoms, 24 k-points, spin-polarised): 18 min on 16 vCPUs (AMD EPYC).", "r²SCAN+U single point with Berry-phase polarisation, 27 runs (30 atoms, 48 k-points, spin-polarised): 20 s to 1.7 min each on 16 vCPUs (AMD EPYC), summing to 34 min.", "HSE06 single point (30 atoms, 4 k-points, spin-polarised): 3.2 min on 16 vCPUs (AMD EPYC).", "HSE06 DFPT permittivity and Born charges with their ground state (30 atoms, 4 k-points, spin-polarised): 17 min on 32 vCPUs (AMD EPYC).", "PBEsol+U single point, 2 runs (30 atoms, 24 k-points, spin-polarised): 17 to 37 s each on 4 vCPUs.", "PBEsol+U single point (30 atoms, 72 k-points, spin-polarised): 13 s on 16 vCPUs (AMD EPYC).", "PBEsol+U search for the lowest filling of the orbitals (30 atoms, 4 k-points, spin-polarised, light settings): 2.7 min on 4 vCPUs (Intel Xeon Platinum 8488C).", "PBEsol+U single point with band energies, 2 runs (30 atoms, 72 k-points, spin-polarised): 24 s (bands at 22 k-points) and 28 s (bands at 52 k-points) on 16 vCPUs (AMD EPYC).", "PBEsol+U DFPT permittivity and Born charges with their ground state (30 atoms, 4 k-points, spin-polarised): 55 s on 16 vCPUs (AMD EPYC).", "PBEsol+U DFPT permittivity and Born charges with their ground state (30 atoms, 24 k-points, further k-points of its own for the field's response, spin-polarised): 84 s on 16 vCPUs (AMD EPYC).", "Together these used 25 vCPU-hours."]}}